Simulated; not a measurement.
{"formula": "C6H7ClN2O3", "space_group": "P2_1/c", "property": "Bader charges", "method": {"name": "r²SCAN+rVV10, with Bader's analysis of the density", "program": "our DFT code", "known_error": "In our tests on over 100 crystals, our DFT code's and VASP's mean charges of an element differed by 0.01 e in the median, and by about 0.3 e at most, in perchlorates, where our DFT code's match a calculation with all the electrons."}, "notes": ["Sites are numbered by element in the order of the structure's list, and are given only where an element's atoms differ by 0.05 e or more.", "A Bader charge is not an oxidation state: in a salt it's usually smaller, and in an alloy it also counts how the atoms share the space.", "Our own script averages the atoms' charges, and gives any maximum of the density on a bond between two like atoms of a non-metal or metalloid to those atoms.", "The remaining notes are on the crystal's structure and ground state.", "In a crystal of molecules, the gap in r²SCAN+rVV10 was typically 35 to 45% narrower than by G₀W₀ in our tests."], "structure": {"cell": {"a": 10.098, "b": 7.049, "c": 12.249, "beta": 120.66}, "sites": [["C", "4e", 0.1493, 0.0855, 0.005], ["C", "4e", 0.2034, 0.108, 0.1318], ["C", "4e", 0.2375, 0.7276, 0.5343], ["C", "4e", 0.2795, 0.5427, 0.7165], ["C", "4e", 0.294, 0.7145, 0.663], ["C", "4e", 0.3392, 0.1583, 0.3897], ["H", "4e", 0.0874, 0.1973, 0.936], ["H", "4e", 0.1229, 0.5865, 0.3599], ["H", "4e", 0.1824, 0.2419, 0.1638], ["H", "4e", 0.222, 0.2107, 0.3489], ["H", "4e", 0.2446, 0.6436, 0.9899], ["H", "4e", 0.393, 0.1379, 0.4914], ["H", "4e", 0.4079, 0.2456, 0.8686], ["O", "4e", 0.337, 0.5283, 0.8392], ["O", "4e", 0.3874, 0.4834, 0.1817], ["O", "4e", 0.4227, 0.6212, 0.3522], ["N", "4e", 0.1682, 0.5794, 0.4592], ["N", "4e", 0.3729, 0.6191, 0.238], ["Cl", "4e", 0.0309, 0.5117, 0.1819]], "relaxed_in": "r²SCAN+rVV10", "starting_structure": "a measured one from the Crystallography Open Database"}, "values": {"mean_charges_e": {"C": 0.42, "H": 0.19, "O": -0.7, "N": -0.5, "Cl": -0.76}, "charges_of_unlike_sites_e": {"C1": 0.46, "C2": 0.02, "C3": 0.61, "C4": 0.72, "C5": 0.33, "C6": 0.37, "H1": 0.19, "H2": 0.53, "H3": 0.17, "H4": 0.09, "H5": 0.2, "H6": 0.1, "H7": 0.07, "O1": -1.14, "O2": -0.51, "O3": -0.46, "N1": -1.38, "N2": 0.38}, "mean_basin_volumes_Å3": {"C": 9.2, "H": 4.7, "O": 14.8, "N": 10.3, "Cl": 34.1}}, "ground_state": {"method": "r²SCAN+rVV10", "program": "our DFT code", "energy_above_hull_meV_per_atom": 419, "magnetic_order": "none"}, "notes_on_the_results": {"notes": ["The remaining notes are on the crystal's structure and ground state.", "Its volume ends 7% smaller than in the measured structure from which it began. The calculation leaves out thermal and zero-point expansion."]}, "run_times": {"this_property": ["Our DFT code, r²SCAN+rVV10 single point with Bader charges (76 atoms, 54 k-points): 51 s on 16 vCPUs (Intel Xeon)."]}}